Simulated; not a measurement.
{"material": "amorphous SiO₂/largely crystalline HfO₂ with an oxide layer of 75% Al and 25% Sn", "family": "dipole layers between amorphous silica and largely crystalline hafnia", "design": {"dopant": "Sn", "codopant": "Al", "share": 75}, "added_cations_1e14_per_cm2": {"Al": 5.44, "Sn": 1.81}, "method": "Learned potentials made this structure. NEP89 quenched the two films, and PET-MAD relaxed them, and then, with every mass set to 25 u, melted the middle of the stack at 5000 K, held it at 3200 K for 4.5 ps, cooled it to 1400 K in 9 ps and then to 100 K, and relaxed it. r²SCAN at 500 eV (PAW, Γ point, dipole correction) then relaxed it for up to 12 steps, towards 0.12 eV/Å. Atoms tagged 0 stayed where the potentials put them, and those tagged 2 moved as one body. The undoped stacks' and crystalline oxides' values were calculated beforehand in the DFT code, with the same PAW files. A threshold shift is the vacuum step of a blank, which is the same stack with a layer of HfO₂, less this stack's.", "check_against_measurements": "This method missed its check: for six elements, differences between mean shifts were 0.32 V off, where 0.25 was allowed and predicting no change gives 0.44. That supports a large change's direction, and not its size. The other quantities are unchecked. Measured with Al alone, in other stacks: +40 mV for each 10¹⁴/cm² (Suarez-Segovia et al., IEEE Electron Device Letters), and +0.12 V for 0.56 nm of its oxide (Zheng et al., IEEE Transactions on Electron Devices, 2022). No measured shift was compared for Sn.", "limits": "There is no silicon channel, gate metal or fixed charge, and the layer was put at the interface by hand. The potentials have no explicit long-range electrostatics. PET-MAD's energies favour large dipoles more than r²SCAN's do, so it probably exaggerates differences between layers. The slab's free faces can set its gap. The melt's height is fixed by an assumed volume for each oxide, which the added thickness mostly repeats.", "note": "This is one small glass. Its step scatters from glass to glass by 0.6 to 1.2 V, depending on the layer, so only the mean of many is a prediction. A state's shares are as the DFT code divides it among the atoms, and another division would give other shares.", "zero_of_the_shifts": "The blank only adds HfO₂ to HfO₂, which should shift nothing, yet its vacuum step lies 0.26 ± 0.05 V from that of the stack with no layer, for an unknown cause. So the zero of these shifts is unsure by about that much, and those from the blank were mostly more negative than the measured ones. This layer's mean shift is negative from the blank and positive from the stack with no layer, so the calculation doesn't show which way it moves a threshold.", "threshold_shift_of_all_cells_V": {"mean": -0.05, "standard_error": 0.076, "cells": 117, "mean_from_the_stack_with_no_layer": 0.253}, "r2SCAN": {"vacuum_step_hafnia_less_silica_eV": -0.672, "slab_gap_eV": 2.984, "highest_filled_state_shares": {"O": 0.96, "Si": 0.01, "Hf": 0.02, "Sn": 0.0, "Al": 0.01}, "lowest_empty_state_shares": {"O": 0.58, "Si": 0.06, "Hf": 0.0, "Sn": 0.34, "Al": 0.02}, "threshold_shift_V": -0.244, "largest_force_left_eV_per_angstrom": 0.092, "dopants": {"Al": {"effective_coordination_number": 4.41, "oxygen_bond_angstrom": 1.818, "share_of_its_oxygens_on_Si": 0.36, "share_of_its_oxygens_on_Hf": 0.55}, "Sn": {"effective_coordination_number": 3.8, "oxygen_bond_angstrom": 1.964, "share_of_its_oxygens_on_Si": 0.75, "share_of_its_oxygens_on_Hf": 0.12}}, "Si_O_Si_bridges": 42, "oxygens_on_one_Si": 12, "O_O_bonds": 0}, "structure_from_the_learned_potentials": {"cell_angstrom": [10.5, 10.5, 29.0], "elements": "O O O O O O O O O O Si O O Si O Si O Si Si Si O O Si O Si Si O O O O O O O O O Si Si Si Si O O O O Si Si Si Si O O O O O O Si O Si Si Si O Si Si O O O Si O O O O O O O O O Hf O O Hf O O O O Hf Hf O Hf Hf O O O O O O O Hf Hf Hf O O O Hf O O O O Hf O O O O O Hf Hf O O O O Hf O O O Hf Hf O O Hf Hf O O O Hf O Hf O O Hf Hf O Hf O Hf O O O Sn Al O Al Al O O O O O Al O O O O Al Al O Sn O O", "tags": "111111010110011001101100110001111110100000001100101011010100010101000000212212122222111121121111122112211112221212222211212122112222211111212211111111111111111111111", "positions_angstrom": [[0.564, 3.843, 13.314], [2.935, 9.654, 13.419], [9.641, 9.696, 11.112], [1.188, 0.559, 10.306], [9.814, 5.092, 11.331], [8.35, 7.771, 17.925], [4.453, 9.65, 7.005], [7.125, 1.799, 12.785], [8.537, 1.467, 6.556], [8.618, 7.24, 10.686], [4.212, 5.896, 12.611], [7.376, 3.233, 5.243], [0.946, 4.693, 7.245], [2.192, 3.384, 13.075], [5.761, 0.362, 10.91], [6.876, 3.673, 9.167], [5.668, 2.308, 6.768], [5.856, 0.844, 12.446], [1.133, 2.158, 10.531], [7.638, 4.477, 6.284], [7.521, 4.735, 10.216], [7.0, 2.122, 9.611], [7.037, 1.801, 6.028], [3.736, 7.984, 9.064], [9.38, 7.163, 14.496], [10.376, 10.245, 9.793], [4.227, 7.091, 6.657], [0.634, 2.072, 6.836], [2.06, 8.692, 7.138], [9.88, 2.918, 15.997], [3.133, 4.634, 12.874], [4.24, 6.17, 10.974], [7.661, 8.903, 12.398], [10.147, 2.542, 11.199], [5.596, 7.324, 13.175], [10.15, 5.696, 7.269], [6.108, 8.556, 12.283], [1.544, 3.213, 7.574], [5.978, 0.838, 9.415], [6.539, 0.26, 5.651], [0.088, 8.867, 8.971], [5.784, 6.479, 8.634], [7.687, 3.846, 7.782], [4.573, 2.698, 7.894], [3.042, 8.264, 14.32], [4.886, 7.158, 9.869], [0.469, 8.68, 7.389], [9.09, 5.178, 6.144], [3.158, 6.98, 13.334], [5.279, 3.87, 8.809], [5.604, 9.898, 13.13], [10.352, 9.984, 6.613], [2.179, 2.543, 11.689], [9.042, 8.351, 11.809], [9.738, 0.863, 8.743], [9.8, 3.759, 12.209], [5.798, 6.813, 7.026], [8.834, 5.73, 10.209], [4.536, 1.378, 8.85], [9.944, 0.983, 7.143], [3.575, 8.362, 7.475], [5.74, 8.243, 10.734], [6.461, 5.6, 6.197], [9.922, 7.724, 13.02], [6.073, 9.755, 6.868], [4.68, 1.782, 13.085], [9.519, 5.755, 8.762], [6.605, 8.215, 6.716], [3.15, 3.108, 7.233], [6.627, 10.364, 8.284], [1.504, 2.949, 9.162], [10.481, 7.232, 6.872], [4.726, 1.29, 21.939], [9.921, 5.13, 20.134], [1.224, 8.011, 23.329], [1.221, 9.264, 21.746], [9.647, 8.287, 15.662], [6.473, 5.426, 22.228], [3.271, 5.511, 16.376], [1.226, 6.539, 21.941], [6.472, 4.051, 23.699], [8.22, 9.266, 21.746], [9.973, 5.428, 22.229], [4.726, 2.759, 23.331], [9.974, 7.812, 19.911], [1.247, 3.663, 19.567], [9.9, 1.721, 17.528], [9.956, 2.694, 19.459], [8.223, 6.542, 21.939], [8.229, 5.224, 18.143], [6.535, 10.426, 20.182], [1.227, 4.013, 21.749], [4.913, 10.179, 18.192], [7.822, 10.263, 18.019], [2.801, 6.325, 18.098], [1.185, 9.052, 19.597], [3.035, 1.065, 18.31], [2.975, 1.611, 23.756], [2.973, 4.052, 23.707], [2.98, 10.401, 20.049], [8.185, 3.781, 19.606], [9.969, 1.613, 23.756], [2.975, 6.863, 23.757], [6.485, 5.208, 20.074], [9.935, 10.331, 16.74], [6.514, 6.424, 18.281], [1.388, 2.207, 17.915], [6.473, 9.303, 23.704], [8.224, 1.294, 21.93], [4.724, 6.541, 21.937], [4.625, 7.693, 17.883], [9.971, 0.177, 22.23], [4.706, 3.711, 19.655], [6.472, 6.86, 23.756], [9.973, 6.862, 23.755], [4.73, 9.266, 21.744], [4.721, 4.014, 21.748], [2.973, 0.177, 22.229], [2.964, 2.568, 19.84], [5.626, 3.519, 15.414], [1.223, 1.289, 21.946], [4.636, 8.84, 19.689], [4.725, 8.01, 23.329], [9.985, 10.329, 20.016], [2.974, 9.304, 23.698], [8.224, 2.761, 23.325], [6.45, 1.196, 18.6], [6.471, 2.644, 20.026], [8.224, 4.019, 21.743], [6.478, 1.61, 23.753], [8.223, 8.011, 23.33], [9.972, 4.054, 23.7], [6.476, 0.174, 22.228], [1.07, 5.125, 18.17], [3.899, 0.293, 16.145], [9.924, 6.373, 18.513], [8.269, 9.103, 19.664], [5.053, 4.916, 18.07], [1.224, 2.762, 23.333], [4.753, 2.235, 18.127], [2.974, 5.424, 22.233], [9.968, 9.304, 23.701], [0.975, 7.643, 17.824], [7.814, 6.971, 14.391], [6.446, 3.458, 13.666], [8.363, 9.162, 16.67], [2.366, 2.436, 14.367], [6.227, 7.472, 14.95], [9.935, 4.122, 14.807], [6.472, 7.89, 19.73], [6.663, 8.958, 16.014], [1.834, 8.393, 15.348], [7.972, 2.396, 17.984], [10.092, 5.805, 15.016], [4.903, 4.885, 16.275], [5.583, 4.952, 12.826], [3.041, 5.135, 19.876], [1.733, 9.99, 17.831], [4.431, 8.245, 15.222], [0.734, 8.998, 16.54], [4.91, 9.223, 16.63], [6.082, 6.205, 16.19], [3.445, 0.801, 14.328], [2.854, 7.828, 19.726], [8.658, 3.819, 13.423]]}, "structure_after_r2SCAN": {"cell_angstrom": [10.5, 10.5, 29.0], "elements": "O O O O O O O O O O Si O O Si O Si O Si Si Si O O Si O Si Si O O O O O O O O O Si Si Si Si O O O O Si Si Si Si O O O O O O Si O Si Si Si O Si Si O O O Si O O O O O O O O O Hf O O Hf O O O O Hf Hf O Hf Hf O O O O O O O Hf Hf Hf O O O Hf O O O O Hf O O O O O Hf Hf O O O O Hf O O O Hf Hf O O Hf Hf O O O Hf O Hf O O Hf Hf O Hf O Hf O O O Sn Al O Al Al O O O O O Al O O O O Al Al O Sn O O", "tags": "111111010110011001101100110001111110100000001100101011010100010101000000212212122222111121121111122112211112221212222211212122112222211111212211111111111111111111111", "positions_angstrom": [[0.663, 3.748, 13.258], [2.977, 9.47, 13.347], [9.668, 9.679, 11.124], [1.231, 0.511, 10.246], [9.861, 5.022, 11.305], [8.458, 7.587, 17.832], [4.453, 9.65, 7.005], [7.181, 1.657, 12.767], [8.537, 1.467, 6.556], [8.659, 7.207, 10.686], [4.3, 5.729, 12.538], [7.376, 3.233, 5.243], [0.946, 4.693, 7.245], [2.281, 3.24, 13.046], [5.792, 0.284, 10.88], [6.876, 3.673, 9.167], [5.668, 2.308, 6.768], [5.899, 0.724, 12.423], [1.182, 2.104, 10.499], [7.638, 4.477, 6.284], [7.541, 4.72, 10.212], [6.99, 2.124, 9.624], [7.037, 1.801, 6.028], [3.736, 7.984, 9.064], [9.483, 7.01, 14.421], [10.377, 10.238, 9.791], [4.227, 7.091, 6.657], [0.634, 2.072, 6.836], [2.06, 8.692, 7.138], [9.993, 2.736, 15.912], [3.284, 4.442, 12.921], [4.256, 6.068, 10.914], [7.708, 8.83, 12.4], [10.203, 2.464, 11.17], [5.702, 7.166, 13.122], [10.15, 5.696, 7.269], [6.159, 8.44, 12.27], [1.544, 3.213, 7.574], [5.978, 0.838, 9.415], [6.539, 0.26, 5.651], [0.088, 8.867, 8.971], [5.784, 6.479, 8.634], [7.687, 3.846, 7.782], [4.573, 2.698, 7.894], [3.13, 8.082, 14.249], [4.874, 7.122, 9.86], [0.469, 8.68, 7.389], [9.09, 5.178, 6.144], [3.255, 6.816, 13.253], [5.279, 3.87, 8.809], [5.631, 9.779, 13.099], [10.352, 9.984, 6.613], [2.264, 2.477, 11.618], [9.096, 8.31, 11.804], [9.738, 0.863, 8.743], [9.884, 3.685, 12.174], [5.798, 6.813, 7.026], [8.864, 5.693, 10.217], [4.536, 1.378, 8.85], [9.944, 0.983, 7.143], [3.575, 8.362, 7.475], [5.752, 8.175, 10.729], [6.461, 5.6, 6.197], [10.01, 7.651, 12.971], [6.073, 9.755, 6.868], [4.716, 1.652, 13.047], [9.519, 5.755, 8.762], [6.605, 8.215, 6.716], [3.15, 3.108, 7.233], [6.627, 10.364, 8.284], [1.504, 2.949, 9.162], [10.481, 7.232, 6.872], [4.844, 1.08, 21.835], [10.038, 4.927, 20.026], [1.341, 7.801, 23.224], [1.339, 9.055, 21.641], [9.743, 8.115, 15.594], [6.59, 5.216, 22.124], [3.381, 5.347, 16.285], [1.344, 6.329, 21.837], [6.59, 3.842, 23.594], [8.337, 9.057, 21.642], [10.091, 5.218, 22.124], [4.843, 2.549, 23.226], [10.084, 7.612, 19.818], [1.358, 3.469, 19.467], [10.006, 1.537, 17.45], [10.064, 2.498, 19.361], [8.34, 6.332, 21.834], [8.348, 5.032, 18.036], [6.648, 10.228, 20.076], [1.344, 3.804, 21.644], [5.029, 9.993, 18.092], [7.93, 10.076, 17.925], [2.89, 6.145, 18.005], [1.292, 8.855, 19.503], [3.142, 0.884, 18.223], [3.093, 1.402, 23.652], [3.09, 3.843, 23.603], [3.102, 10.2, 19.948], [8.294, 3.587, 19.504], [10.086, 1.403, 23.652], [3.093, 6.653, 23.652], [6.606, 5.012, 19.969], [10.053, 10.153, 16.661], [6.636, 6.23, 18.197], [1.494, 2.017, 17.825], [6.59, 9.093, 23.6], [8.341, 1.085, 21.826], [4.841, 6.332, 21.833], [4.725, 7.517, 17.784], [10.088, -0.033, 22.125], [4.816, 3.512, 19.553], [6.59, 6.651, 23.651], [10.091, 6.653, 23.65], [4.847, 9.056, 21.639], [4.838, 3.804, 21.643], [3.09, -0.033, 22.124], [3.074, 2.371, 19.746], [5.726, 3.382, 15.308], [1.34, 1.08, 21.841], [4.743, 8.651, 19.59], [4.842, 7.801, 23.224], [10.101, 10.136, 19.894], [3.091, 9.094, 23.593], [8.341, 2.551, 23.22], [6.558, 1.014, 18.505], [6.582, 2.447, 19.927], [8.341, 3.809, 21.638], [6.596, 1.4, 23.649], [8.34, 7.802, 23.225], [10.089, 3.845, 23.596], [6.593, -0.036, 22.124], [1.175, 4.935, 18.061], [4.022, 0.12, 16.048], [10.033, 6.177, 18.418], [8.377, 8.91, 19.568], [5.184, 4.721, 17.972], [1.341, 2.553, 23.229], [4.86, 2.048, 18.026], [3.092, 5.215, 22.129], [10.086, 9.094, 23.597], [1.072, 7.463, 17.732], [7.925, 6.787, 14.292], [6.554, 3.358, 13.577], [8.467, 8.985, 16.589], [2.369, 2.205, 14.285], [6.345, 7.297, 14.877], [10.039, 3.972, 14.765], [6.577, 7.696, 19.626], [6.768, 8.783, 15.92], [1.915, 8.18, 15.272], [8.079, 2.214, 17.882], [10.205, 5.657, 14.939], [5.005, 4.729, 16.196], [5.711, 4.799, 12.628], [3.15, 4.932, 19.759], [1.862, 9.793, 17.732], [4.522, 8.072, 15.14], [0.839, 8.822, 16.459], [5.011, 9.036, 16.547], [6.199, 6.027, 16.099], [3.503, 0.608, 14.249], [2.962, 7.626, 19.626], [8.745, 3.692, 13.382]]}, "run_times": ["melt and quench of 2 cells with the learned potential PET-MAD, 64 runs (165 atoms): 2,051 to 6,573 s each on 4 vCPUs (AMD EPYC, Intel Xeon).", "r²SCAN relaxation, 127 runs (165 atoms): 98 to 1,062 s each on 16 vCPUs (AMD EPYC, Intel Xeon).", "HSE06 single point, 3 runs (165 atoms): 389 to 684 s each on 16 vCPUs (AMD EPYC)."]}